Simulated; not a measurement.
{"formula": "SrCaP2", "space_group": "P-62m", "property": "Raman spectrum", "method": {"name": "harmonic modes at Γ, from force constants by displacements in r²SCAN+rVV10, and Born charges and Raman tensors by perturbation theory in r²SCAN, with Placzek's formula for a powder's areas at 532 nm and 300 K, off resonance", "program": "The DFT code, with our own scripts for the modes, their symmetries and their areas", "known_error": "In our tests on 40 insulators, half of 110 measured Raman lines were met within 1.4%, and nine in ten within 7%; the line of largest area was the one that is measured strongest in 8 of 10 crystals (whose spectra we took from memory), and no efficiency was set against a measured one."}, "notes": ["Strongest means of largest area. Widths aren't calculated, and a narrow line may stand taller.", "Only a few kinds of bond are examined in naming a mode's motion, so it may also stretch others.", "Polar modes are given at their transverse frequencies, with only the Raman area that is scattered within about 15 cm⁻¹ of those. Their longitudinal and oblique waves scatter at other frequencies, and are left out of the lines, the total and the shares.", "Stability away from Γ wasn't calculated."], "caution": "Some of these results are doubtful; see the notes after them.", "values": {"lines_allowed_by_symmetry": 15, "strongest_line_cm-1": 212, "strongest_line_percent_of_area": 23, "strongest_line_efficiency_1e-9_per_cm_per_sr": 500, "total_efficiency_1e-9_per_cm_per_sr": 2100, "lines": [{"frequency_cm-1": 115, "symmetry": "E″", "area_percent_of_strongest": 7, "kinetic_energy_and_motion": "Sr 95%"}, {"frequency_cm-1": 124, "symmetry": "E′", "area_percent_of_strongest": 12, "kinetic_energy_and_motion": "Sr 91%"}, {"frequency_cm-1": 124, "symmetry": "A1′", "area_percent_of_strongest": 34, "kinetic_energy_and_motion": "Sr 87%"}, {"frequency_cm-1": 152, "symmetry": "E′", "area_percent_of_strongest": "<1", "kinetic_energy_and_motion": "Sr 45%, Ca 43%"}, {"frequency_cm-1": 158, "symmetry": "E″", "area_percent_of_strongest": 54, "kinetic_energy_and_motion": "Ca 66%, P 33%"}, {"frequency_cm-1": 167, "symmetry": "E′", "area_percent_of_strongest": 3, "kinetic_energy_and_motion": "Ca 67%, P 30%"}, {"frequency_cm-1": 180, "symmetry": "E″", "area_percent_of_strongest": 46, "kinetic_energy_and_motion": "P 83%, Ca 17%; turns P₂ groups"}, {"frequency_cm-1": 207, "symmetry": "E″", "area_percent_of_strongest": 19, "kinetic_energy_and_motion": "P 90%; turns P₂ groups"}, {"frequency_cm-1": 212, "symmetry": "E″", "area_percent_of_strongest": 100, "kinetic_energy_and_motion": "P 89%; turns P₂ groups"}, {"frequency_cm-1": 213, "symmetry": "A1′", "area_percent_of_strongest": 13, "kinetic_energy_and_motion": "Ca 86%"}, {"frequency_cm-1": 231, "symmetry": "E′", "area_percent_of_strongest": "<1", "kinetic_energy_and_motion": "P 87%; shifts P₂ groups"}, {"frequency_cm-1": 240, "symmetry": "E′", "area_percent_of_strongest": 1, "kinetic_energy_and_motion": "P 70%, Ca 28%; shifts P₂ groups"}, {"frequency_cm-1": 250, "symmetry": "E′", "area_percent_of_strongest": 4, "kinetic_energy_and_motion": "P 60%, Ca 39%; shifts P₂ groups"}, {"frequency_cm-1": 385, "symmetry": "A1′", "area_percent_of_strongest": 57, "kinetic_energy_and_motion": "P 98%; stretches P–P"}, {"frequency_cm-1": 424, "symmetry": "A1′", "area_percent_of_strongest": 77, "kinetic_energy_and_motion": "P 100%; stretches P–P"}], "optical_modes_by_where_symmetry_allows_them": {"Raman": "4A1′ + 5E″", "infrared": "3A2″", "Raman and infrared": "6E′", "neither Raman nor infrared": "A1″ + 3A2′"}, "mean_electronic_permittivity": 6.88}, "structure": {"cell": {"a": 7.794, "c": 5.924}, "sites": [["Sr", "3f", 0.3618, 0, 0], ["Ca", "3g", 0.6927, 0, 0.5], ["P", "2e", 0, 0, 0.194], ["P", "4h", "1/3", "2/3", 0.3093]], "relaxed_in": "r²SCAN+rVV10", "starting_structure": "a calculated one, made by putting other elements into a structure from the Materials Project or the Crystallography Open Database and relaxing it with the learned potential PET-OMat"}, "ground_state": {"method": "r²SCAN+rVV10", "program": "dft", "energy_above_hull_meV_per_atom": 0, "magnetic_order": "none"}, "notes_on_the_results": {"notes": ["The line at 424 cm⁻¹ is 77% as strong as the strongest, so the calculation's error could make them change places.", "For the three strongest lines, the sites with at least 15% of the kinetic energy are: P1 (62%) and P2 (27%) in the E″ line at 212 cm⁻¹; P2 (100%) in the A1′ line at 424 cm⁻¹; P1 (98%) in the A1′ line at 385 cm⁻¹. An element's sites are numbered in the structure's order.", "With a least direct gap of only 1.40 eV in r²SCAN+rVV10, the Raman strengths are rough, and in our test a gap of 1.2 eV gave ZnO the wrong strongest line. They grow fast as a gap narrows, so any error in the gap shows in them, and a laser of 2.33 eV that is near the real gap, or above it, gives other strengths, by resonance.", "The remaining notes are on the crystal's structure and ground state.", "At its size, the gap in r²SCAN+rVV10 is typically 20 to 40% too narrow, by our tests, and can be under half the real one."]}, "run_times": {"this_property": ["r²SCAN+rVV10 finite-difference Γ-point phonons with their ground state (12 atoms, 96 k-points): 50 s on 16 vCPUs (AMD EPYC).", "r²SCAN DFPT permittivity and Born charges with their ground state (12 atoms, 96 k-points, further k-points of its own for the field's response): 45 s on 16 vCPUs (AMD EPYC).", "r²SCAN DFPT Raman tensors and χ⁽²⁾ with their ground state (12 atoms, 36 k-points, 288-point k-mesh for the density and further k-points of its own for the field's response): 3.3 min on 16 vCPUs (AMD EPYC).", "Together these used 78 vCPU-minutes."]}}